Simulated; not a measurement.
{"material": "amorphous SiO₂/largely crystalline HfO₂ with an oxide layer of 75% Li and 25% Ta", "family": "dipole layers between amorphous silica and largely crystalline hafnia", "design": {"dopant": "Ta", "codopant": "Li", "share": 75}, "added_cations_1e14_per_cm2": {"Li": 5.44, "Ta": 1.81}, "method": "Learned potentials made this structure. NEP89 quenched the two films, and PET-MAD relaxed them, and then, with every mass set to 25 u, melted the middle of the stack at 5000 K, held it at 3200 K for 4.5 ps, cooled it to 1400 K in 9 ps and then to 100 K, and relaxed it. r²SCAN at 500 eV (PAW, Γ point, dipole correction) then relaxed it for up to 12 steps, towards 0.12 eV/Å. Atoms tagged 0 stayed where the potentials put them, and those tagged 2 moved as one body. The undoped stacks' and crystalline oxides' values were calculated beforehand in the DFT code, with the same PAW files. A threshold shift is the vacuum step of a blank, which is the same stack with a layer of HfO₂, less this stack's.", "check_against_measurements": "This method missed its check: for six elements, differences between mean shifts were 0.32 V off, where 0.25 was allowed and predicting no change gives 0.44. That supports a large change's direction, and not its size. The other quantities are unchecked. No measured shift was compared for Li.", "limits": "There is no silicon channel, gate metal or fixed charge, and the layer was put at the interface by hand. The potentials have no explicit long-range electrostatics. PET-MAD's energies favour large dipoles more than r²SCAN's do, so it probably exaggerates differences between layers. The slab's free faces can set its gap. The melt's height is fixed by an assumed volume for each oxide, which the added thickness mostly repeats.", "note": "This is one small glass. Its step scatters from glass to glass by 0.6 to 1.2 V, depending on the layer, so only the mean of many is a prediction. A state's shares are as the DFT code divides it among the atoms, and another division would give other shares.", "zero_of_the_shifts": "The blank only adds HfO₂ to HfO₂, which should shift nothing, yet its vacuum step lies 0.26 ± 0.05 V from that of the stack with no layer, for an unknown cause. So the zero of these shifts is unsure by about that much, and those from the blank were mostly more negative than the measured ones.", "threshold_shift_of_all_cells_V": {"mean": -0.899, "standard_error": 0.077, "cells": 127, "mean_from_the_stack_with_no_layer": -0.644}, "r2SCAN": {"vacuum_step_hafnia_less_silica_eV": -1.418, "slab_gap_eV": 4.515, "highest_filled_state_shares": {"O": 0.94, "Si": 0.03, "Hf": 0.02, "Li": 0.01, "Ta": 0.0}, "lowest_empty_state_shares": {"O": 0.4, "Si": 0.0, "Hf": 0.59, "Li": 0.0, "Ta": 0.0}, "threshold_shift_V": -0.005, "largest_force_left_eV_per_angstrom": 0.102, "dopants": {"Li": {"effective_coordination_number": 3.33, "oxygen_bond_angstrom": 1.946, "share_of_its_oxygens_on_Si": 0.33, "share_of_its_oxygens_on_Hf": 0.78}, "Ta": {"effective_coordination_number": 4.18, "oxygen_bond_angstrom": 1.885, "share_of_its_oxygens_on_Si": 0.44, "share_of_its_oxygens_on_Hf": 0.33}}, "Si_O_Si_bridges": 43, "oxygens_on_one_Si": 10, "O_O_bonds": 0}, "structure_from_the_learned_potentials": {"cell_angstrom": [10.5, 10.5, 28.0], "elements": "O O Si O O O O O O Si Si O Si Si Si O O O Si O O O Si O O O Si Si O O Si O O O Si O Si O O Si O O O O O Si O Si O Si Si O O Si Si Si O O O O O Si O O O O Si Si O O O O Hf Hf O Hf O O Hf O Hf O O Hf Hf O Hf O Hf O O O O O O Hf O O O O O Hf O Hf O O Hf Hf O O Hf O O O O O O O O O Hf O O O O Hf O O Hf Hf Hf O O Hf O Hf Hf O O O O O Hf O Li Ta O O O Li O Li Li O O Li O Ta Li O", "tags": "1000010001111101010001000001111010010001110111011001110010010001001010101112121211112221212222111111221111212121222121221211221211112222222211221111111111111111", "positions_angstrom": [[5.142, 4.433, 10.195], [2.27, 1.735, 8.44], [4.449, 5.534, 6.242], [8.019, 7.15, 5.25], [8.524, 3.012, 6.474], [10.443, 5.268, 10.521], [5.318, 6.712, 5.501], [0.569, 9.319, 8.69], [6.514, 10.289, 7.74], [2.792, 0.75, 9.676], [2.984, 7.212, 11.881], [5.926, 8.422, 9.838], [0.455, 1.366, 11.679], [1.735, 7.967, 14.61], [6.81, 8.898, 8.557], [1.123, 1.661, 13.148], [5.598, 1.404, 5.877], [8.331, 9.066, 9.184], [6.651, 0.181, 6.142], [6.735, 7.722, 7.447], [9.37, 0.597, 7.893], [1.946, 7.404, 13.105], [8.494, 4.187, 7.587], [1.124, 5.967, 8.365], [9.398, 8.479, 6.941], [2.342, 7.92, 7.219], [1.857, 1.486, 6.852], [9.656, 3.847, 10.261], [4.11, 1.2, 10.507], [2.965, 3.252, 18.443], [7.259, 3.473, 12.294], [7.057, 4.287, 8.287], [3.759, 5.798, 12.073], [2.818, 5.676, 6.148], [5.484, 4.293, 8.632], [0.329, 7.487, 15.269], [4.62, 2.615, 6.375], [8.17, 0.663, 5.705], [8.886, 5.684, 7.171], [5.792, 8.394, 11.465], [1.559, 0.592, 10.758], [6.549, 7.22, 12.31], [1.88, 10.378, 6.62], [4.179, 8.32, 11.808], [0.114, 2.74, 10.915], [1.386, 5.72, 9.921], [4.791, 5.529, 7.837], [3.805, 4.481, 11.127], [4.321, 0.891, 13.247], [1.972, 9.331, 7.853], [1.638, 6.504, 6.899], [8.192, 3.871, 10.983], [8.279, 3.013, 13.466], [6.869, 6.178, 13.554], [9.27, 1.555, 6.57], [6.573, 7.714, 5.828], [2.007, 7.078, 10.585], [0.367, 1.914, 6.293], [4.869, 4.063, 5.642], [6.23, 2.25, 11.901], [4.868, 2.918, 7.976], [9.285, 6.987, 6.288], [3.149, 9.836, 8.845], [6.386, 4.724, 12.919], [9.59, 3.572, 8.615], [6.321, 9.27, 5.355], [4.603, 1.785, 11.995], [9.541, 9.507, 8.197], [3.752, 3.208, 12.096], [3.066, 2.214, 6.055], [2.497, 4.557, 10.159], [0.346, 6.641, 5.897], [4.978, 4.284, 18.609], [8.486, 4.262, 18.538], [10.202, 0.368, 19.091], [3.186, 0.722, 21.213], [6.575, 0.452, 19.122], [8.436, 9.813, 20.734], [5.0, 9.549, 18.572], [6.684, 7.408, 22.748], [8.824, 4.119, 15.058], [7.251, 0.607, 14.48], [8.148, 3.015, 16.757], [6.726, 1.694, 17.486], [10.185, 5.969, 21.224], [3.182, 4.595, 22.698], [8.439, 3.304, 22.321], [5.04, 8.153, 17.0], [4.937, 8.556, 22.318], [6.731, 8.412, 18.78], [1.437, 7.085, 20.932], [4.934, 1.84, 20.928], [4.936, 7.087, 20.93], [3.183, 9.846, 22.681], [8.409, 8.082, 16.94], [8.53, 9.487, 18.576], [8.221, 0.317, 17.205], [1.745, 9.574, 14.432], [8.499, 5.532, 16.845], [10.496, 8.457, 18.265], [10.184, 7.407, 22.747], [3.186, 5.968, 21.224], [3.26, 0.532, 19.058], [1.339, 4.462, 18.674], [5.035, 0.392, 16.981], [1.857, 0.248, 16.889], [6.685, 5.972, 21.221], [3.396, 1.685, 17.249], [10.189, 2.155, 22.741], [4.927, 5.629, 17.14], [8.436, 8.559, 22.319], [6.752, 5.69, 18.93], [8.441, 4.564, 20.741], [1.44, 1.839, 20.922], [1.431, 9.811, 20.734], [6.775, 3.14, 18.94], [6.688, 9.851, 22.69], [3.066, 8.494, 18.591], [4.941, 9.812, 20.735], [10.19, 4.597, 22.699], [1.441, 9.85, 18.637], [3.186, 2.152, 22.748], [10.063, 5.771, 19.02], [2.497, 2.264, 15.519], [4.931, 4.561, 20.742], [4.935, 3.304, 22.323], [10.142, 0.959, 15.465], [6.686, 4.598, 22.692], [3.347, 6.883, 17.416], [6.687, 6.947, 17.216], [10.11, 6.861, 17.084], [3.262, 5.679, 19.135], [8.434, 7.088, 20.93], [10.188, 0.72, 21.215], [6.686, 2.158, 22.744], [1.436, 8.555, 22.319], [6.686, 0.722, 21.216], [3.188, 7.405, 22.75], [10.185, 9.849, 22.689], [8.437, 1.839, 20.928], [1.49, 5.922, 17.253], [5.076, 2.889, 17.073], [1.438, 3.304, 22.32], [1.436, 4.56, 20.739], [8.65, 10.106, 15.534], [7.994, 10.453, 12.944], [6.522, 9.76, 11.961], [2.981, 7.479, 15.495], [8.781, 9.04, 13.7], [4.792, 7.884, 15.076], [6.248, 6.73, 14.958], [9.514, 7.365, 13.867], [9.762, 1.656, 17.297], [10.282, 3.264, 18.414], [0.158, 4.156, 15.127], [5.407, 0.687, 14.61], [9.527, 0.615, 11.936], [1.33, 0.85, 14.902], [1.686, 3.591, 14.252], [8.435, 5.863, 13.94]]}, "structure_after_r2SCAN": {"cell_angstrom": [10.5, 10.5, 28.0], "elements": "O O Si O O O O O O Si Si O Si Si Si O O O Si O O O Si O O O Si Si O O Si O O O Si O Si O O Si O O O O O Si O Si O Si Si O O Si Si Si O O O O O Si O O O O Si Si O O O O Hf Hf O Hf O O Hf O Hf O O Hf Hf O Hf O Hf O O O O O O Hf O O O O O Hf O Hf O O Hf Hf O O Hf O O O O O O O O O Hf O O O O Hf O O Hf Hf Hf O O Hf O Hf Hf O O O O O Hf O Li Ta O O O Li O Li Li O O Li O Ta Li O", "tags": "1000010001111101010001000001111010010001110111011001110010010001001010101112121211112221212222111111221111212121222121221211221211112222222211221111111111111111", "positions_angstrom": [[5.192, 4.362, 10.199], [2.27, 1.735, 8.44], [4.449, 5.534, 6.242], [8.019, 7.15, 5.25], [8.524, 3.012, 6.474], [10.519, 5.27, 10.528], [5.318, 6.712, 5.501], [0.569, 9.319, 8.69], [6.514, 10.289, 7.74], [2.78, 0.737, 9.652], [3.135, 7.196, 11.737], [5.921, 8.54, 9.852], [0.479, 1.353, 11.57], [1.964, 7.959, 14.294], [6.81, 8.898, 8.557], [1.329, 1.759, 12.898], [5.598, 1.404, 5.877], [8.332, 9.052, 9.178], [6.651, 0.181, 6.142], [6.735, 7.722, 7.447], [9.37, 0.597, 7.893], [1.964, 7.269, 12.836], [8.494, 4.187, 7.587], [1.124, 5.967, 8.365], [9.398, 8.479, 6.941], [2.342, 7.92, 7.219], [1.857, 1.486, 6.852], [9.702, 3.867, 10.226], [4.063, 1.222, 10.516], [3.382, 3.051, 18.086], [7.297, 3.357, 12.145], [7.057, 4.287, 8.287], [3.921, 5.804, 11.988], [2.818, 5.676, 6.148], [5.484, 4.293, 8.632], [0.542, 7.608, 14.989], [4.62, 2.615, 6.375], [8.17, 0.663, 5.705], [8.886, 5.684, 7.171], [5.921, 8.452, 11.472], [1.518, 0.507, 10.655], [6.74, 7.18, 12.072], [1.88, 10.378, 6.62], [4.316, 8.317, 11.864], [0.132, 2.717, 10.81], [1.463, 5.707, 9.895], [4.791, 5.529, 7.837], [3.857, 4.456, 11.114], [4.231, 0.884, 13.248], [1.972, 9.331, 7.853], [1.638, 6.504, 6.899], [8.208, 3.848, 10.874], [8.354, 2.732, 13.216], [7.134, 6.113, 13.267], [9.27, 1.555, 6.57], [6.573, 7.714, 5.828], [2.235, 7.065, 10.388], [0.367, 1.914, 6.293], [4.869, 4.063, 5.642], [6.198, 2.179, 11.835], [4.868, 2.918, 7.976], [9.285, 6.987, 6.288], [3.149, 9.836, 8.845], [6.538, 4.642, 12.814], [9.59, 3.572, 8.615], [6.321, 9.27, 5.355], [4.566, 1.774, 11.996], [9.541, 9.507, 8.197], [3.785, 3.231, 12.147], [3.066, 2.214, 6.055], [2.536, 4.511, 10.168], [0.346, 6.641, 5.897], [5.386, 4.033, 18.118], [8.837, 3.998, 18.06], [10.581, 0.183, 18.618], [3.561, 0.504, 20.723], [6.942, 0.246, 18.563], [8.811, 9.596, 20.244], [5.341, 9.365, 18.106], [7.06, 7.191, 22.258], [9.127, 4.033, 14.65], [7.19, 0.764, 14.606], [8.574, 2.804, 16.255], [7.12, 1.399, 16.769], [10.56, 5.752, 20.734], [3.557, 4.377, 22.208], [8.814, 3.087, 21.831], [5.364, 7.944, 16.599], [5.312, 8.338, 21.829], [7.065, 8.202, 18.354], [1.812, 6.868, 20.442], [5.309, 1.622, 20.438], [5.311, 6.87, 20.44], [3.559, 9.628, 22.191], [8.771, 7.861, 16.559], [8.863, 9.285, 18.145], [8.677, 0.064, 16.727], [2.079, 9.524, 13.939], [8.838, 5.332, 16.397], [10.848, 8.246, 17.878], [10.559, 7.19, 22.257], [3.561, 5.751, 20.735], [3.616, 0.324, 18.601], [1.731, 4.25, 18.19], [5.288, 0.141, 16.485], [2.249, 0.036, 16.422], [7.06, 5.754, 20.732], [3.742, 1.519, 16.843], [10.565, 1.937, 22.251], [5.279, 5.415, 16.688], [8.811, 8.341, 21.829], [7.127, 5.457, 18.484], [8.816, 4.346, 20.252], [1.815, 1.621, 20.432], [1.806, 9.593, 20.244], [7.156, 2.896, 18.357], [7.063, 9.633, 22.201], [3.393, 8.28, 18.149], [5.316, 9.594, 20.245], [10.566, 4.38, 22.209], [1.799, 9.638, 18.167], [3.561, 1.934, 22.258], [10.451, 5.549, 18.56], [2.671, 2.277, 15.302], [5.306, 4.344, 20.252], [5.31, 3.087, 21.833], [10.496, 0.742, 15.032], [7.061, 4.38, 22.203], [3.692, 6.679, 16.976], [7.03, 6.76, 16.819], [10.461, 6.647, 16.72], [3.602, 5.489, 18.661], [8.809, 6.87, 20.44], [10.563, 0.502, 20.725], [7.061, 1.94, 22.254], [1.811, 8.337, 21.829], [7.061, 0.505, 20.726], [3.563, 7.188, 22.26], [10.56, 9.631, 22.2], [8.812, 1.621, 20.438], [1.843, 5.707, 16.751], [5.419, 2.654, 16.577], [1.814, 3.086, 21.83], [1.811, 4.342, 20.249], [9.521, 9.518, 15.352], [8.05, 10.656, 13.062], [6.595, 9.801, 12.108], [3.242, 7.445, 15.115], [8.778, 9.15, 13.683], [5.079, 7.763, 14.728], [6.594, 6.679, 14.674], [9.696, 7.435, 13.511], [10.142, 1.436, 16.867], [10.672, 3.061, 17.931], [0.444, 4.142, 14.617], [5.385, 0.34, 14.496], [9.594, 0.588, 11.929], [1.708, 0.785, 14.526], [2.035, 3.512, 13.87], [8.719, 5.792, 13.498]]}, "run_times": ["melt and quench of 2 cells with the learned potential PET-MAD, 64 runs (160 atoms): 2,686 to 5,239 s each on 4 vCPUs (AMD EPYC, Intel Xeon).", "r²SCAN relaxation, 127 runs (160 atoms): 99 to 911 s each on 16 vCPUs (AMD EPYC, Intel Xeon).", "HSE06 single point, 3 runs (160 atoms): 622 to 738 s each on 16 vCPUs (Intel Xeon)."]}